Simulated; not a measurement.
{"formula": "Ag2SeO3", "space_group": "P2_1/c", "property": "point defect", "of": {"defect": "interstitial Ag"}, "method": {"name": "r²SCAN supercell at one k-point, searched from several starting structures in PBEsol, corrected for its size, and set against HSE06's band edges", "program": "VASP 6.6.1, with our DFT code for the band edges and the permittivity, and pydefect 0.10.1 for the correction", "known_error": "This sort of defect wasn't checked systematically, but donors' levels deeper than 0.1 eV were 0.4 eV from measured ones on average, and anion vacancies' 0.6 eV; formation energies were 0.5 eV off for Schottky and Frenkel pairs, nearly all in halides, and a like calculation of neutral oxygen vacancies was 0.8 eV off."}, "notes": ["Charges from +3 to −1 were calculated, in a supercell of 96 atoms whose images lie 11.9 Å apart. There, at one mean-value k-point, away from Γ, VASP relaxed eleven defect structures with PBEsol, and then, with r²SCAN, the best at each charge that the defect held. A relaxation stops, often at its first step in the second functional, once it is predicted to gain under 4 meV more in the first or 8 meV in the second, and that gain is counted. One that runs out of steps may have up to 50 meV left. The size correction (after Kumagai and Oba) uses a static permittivity of 8.4 to 11.7 by axis.", "Only its likeliest places were calculated, so a lower one may have been missed. Only the nearest neighbours are listed, so longer bonds may be left out.", "The remaining notes are on the crystal's structure and ground state.", "r²SCAN puts Cu's and Ag's filled d levels too high, so such a compound's gap is typically 0.8 to 1.5 eV too narrow, and can close."], "caution": "Some of these results are doubtful; see the notes after them.", "values": {"stable_charges": null, "transition_levels": null, "formation_energy_with_fermi_level_at_valence_band_top_eV": null, "formation_energy_with_fermi_level_in_mid_gap_eV": null}, "structure": {"cell": {"a": 4.821, "b": 10.358, "c": 6.986, "beta": 89.7}, "sites": [["Ag", "4e", 0.2293, 0.0848, 0.1271], ["Ag", "4e", 0.2217, 0.7492, 0.0965], ["Se", "4e", 0.2515, 0.0924, 0.6578], ["O", "4e", 0.1034, 0.6064, 0.8557], ["O", "4e", 0.2739, 0.5347, 0.313], ["O", "4e", 0.3124, 0.2186, 0.812]], "relaxed_in": "r²SCAN", "starting_structure": "a calculated one from the Materials Project"}, "ground_state": {"method": "r²SCAN", "program": "our DFT code", "energy_above_hull_meV_per_atom": 0, "magnetic_order": "none"}, "notes_on_the_results": {"notes": ["The band edges are HSE06's, by our DFT code, 3.3 eV apart. Aligned by the mean electrostatic potential, HSE06's valence-band top lies 0.82 eV below r²SCAN's, and its conduction-band bottom 0.35 eV above r²SCAN's, whose gap is 2.18 eV with the supercell's settings. Unless it is said below, a deep level stays put while those edges move, so its depth changes by that edge's shift.", "The defect's levels aren't settled, since at a charge of −1 the whole cell rearranged. Started from the same rearrangement, the perfect supercell gains nothing that matters in PBEsol, so the rearrangement is the defect's own, and reaches too far for this cell.", "The study goes on without counting those runs of the defect, so none of the numbers below is settled. That leaves no calculated state at a charge of −1, though one there may be stable. It may lie far lower, so any formation energy below may be far too high, and any charge beyond those that were calculated is a guess. As the Fermi level rises through the gap, the defect's charge goes from +1 to 0. (+1/0) isn't settled: at a charge of 0, the search for a trapped electron found only one that has at most a quarter of its orbital on any one atom, and whose depth this method can't give. It isn't known whether the defect can turn negative.", "At a charge of +1, it has 3 O at 2.13 to 2.55 Å, and one Ag atom has moved 1.4 Å away from it.", "Formation energy, not settled: 1.24 eV with the Fermi level in mid-gap (−0.43 eV at the valence-band top and 2.79 eV or less at the conduction-band bottom), with a chemical potential, counted from the element at 0 K, of 0.00 eV for Ag, in equilibrium with elemental Ag and solid Ag₂Se from the Materials Project. By these energies the crystal can't form from O₂ at 1000 K and 1 bar (−1.10 eV for O), so the growth that needs the least of that gas is taken, whether or not it is the best. Under the conditions that favour it least, it costs 0.13 eV more. Where the energy is below zero, the defect would form until it had moved the Fermi level.", "At a charge of −1 at least one starting structure didn't settle, or rearranged the whole cell, and is left out. Where Ag has a partly filled d or f shell, its levels are less sure, since r²SCAN misplaces such a shell.", "These further numbers aren't settled. A state at a charge of −1 isn't counted, since the whole cell rearranged. A state at a charge of 0 isn't counted, since a carrier might trap itself more deeply. If they are counted, then by r²SCAN's own states, at +1, 0 and −1, (+1/−1) lies 0.83 eV below the conduction-band bottom, and the metastable (+1/0) lies 0.67 eV below the conduction-band bottom. At a charge of 0 the search for a trapped electron found one that is bound by 0.86 eV, but only 15% of it lies on its leading atom. The distortion that traps the electron costs 0.78 eV, so that its light would peak at 1.71 eV."]}, "run_times": {"this_property": ["Our DFT code, r²SCAN single point (24 atoms, 36 k-points): 17 s on 4 vCPUs (AMD EPYC).", "Our DFT code, HSE06 single point with band energies (24 atoms, 45 k-points, bands at 3 k-points): 5.8 min on 16 vCPUs (AMD EPYC).", "Our DFT code, r²SCAN single point with band energies (24 atoms, 72 k-points, bands at 4 k-points): 13 s on 16 vCPUs (AMD EPYC).", "Our DFT code, r²SCAN DFPT Γ-point phonons, permittivity and Born charges with their ground state (24 atoms, 48 k-points, further k-points of its own for the field's response): 2.4 min on 16 vCPUs (AMD EPYC).", "pydefect, finite-size charge corrections, 18 runs: 2 to 5 s each on 4 vCPUs (AMD EPYC), summing to 55 s.", "Its runs, timed or not, include those on the perfect crystal, and any on an element, but not those behind its hull of competing phases."]}}